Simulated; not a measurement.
{"formula": "Ge2TeSe", "space_group": "R3m", "property": "point defect", "of": {"defect": "F on Te's site"}, "method": {"name": "HSE06 supercell at one k-point, with the atoms held where r²SCAN+rVV10 left them after a search in PBEsol, and corrected for its size", "program": "VASP 6.6.1, with our DFT code for the band gap and the permittivities, and pydefect 0.10.1 for the correction", "known_error": "Twenty donors' levels were 0.13 eV from measured ones on average, but the eight deeper than 0.1 eV were 0.3 off and the worst 1.2."}, "notes": ["Charges from +1 to −1 were calculated, in a supercell of 48 atoms whose images lie 11.4 Å apart. There, at one mean-value k-point, away from Γ, VASP relaxed 13 defect structures with PBEsol, and then, with r²SCAN+rVV10, the best at each charge that the defect held. A relaxation stops, often at its first step in the second functional, once it is predicted to gain under 4 meV more in the first or 8 meV in the second, and that gain is counted. One that runs out of steps may have up to 50 meV left. The size correction (after Kumagai and Oba) uses a static permittivity of 16 to 26 by axis.", "Only the nearest neighbours are listed, so longer bonds may be left out.", "A shallow level's depth isn't the hybrid's own, since the model takes its mass and permittivity from the study in r²SCAN.", "The remaining notes are on the crystal's structure and ground state.", "With spin–orbit coupling a gap in r²SCAN+rVV10 is usually too narrow, so it needn't be nearer the real one than the gap without."], "caution": "Some of these results are doubtful; see the notes after them.", "structure": {"cell": {"a": 3.941, "c": 23.933}, "sites": [["Ge", "3a", 0, 0, 0], ["Ge", "3a", 0, 0, 0.17], ["Te", "3a", 0, 0, 0.5681], ["Se", "3a", 0, 0, 0.3864]], "relaxed_in": "r²SCAN+rVV10", "starting_structure": "a calculated one from the Alexandria database"}, "values": {"host_band_gap_eV": 0.45, "stable_charges": [0, -1], "transition_levels": [{"charges": "0/-1", "above_valence_band_eV": 0.01, "below_conduction_band_eV": 0.44, "kind": "shallow acceptor"}]}, "ground_state": {"method": "r²SCAN+rVV10", "program": "our DFT code", "energy_above_hull_meV_per_atom": 85, "magnetic_order": "none"}, "notes_on_the_results": {"notes": ["VASP then ran HSE06 on two of the defect's structures and on the perfect cell, with the atoms held. Those are the states that were stable in r²SCAN or might become so, and the hybrid hasn't tested any other charge. The valence-band top is the perfect cell's highest level, moved by r²SCAN's step from its k-point to the true top, and the gap of 0.5 eV is HSE06's by our DFT code. These values leave out spin–orbit coupling, which narrows the ground state's gap by 0.14 eV.", "As the Fermi level rises through the gap, the defect's charge goes from 0 to −1. (0/−1) is shallow: no deeper state of its hole was found, and a hydrogen-like model with a calculated band mass of 0.4 free-electron masses binds it by roughly 0.011 eV. No positive state was found to be stable in the gap.", "Counting from the valence-band top, the study from r²SCAN+rVV10's energies, in the same gap, has (0/−1) shallow, about 0.011 eV from the valence-band top by a hydrogen-like model.", "At a charge of −1, it has 2 Ge at 1.97 to 2.14 Å, where Te had 6 Ge at 2.75 to 3.28 Å (of which 4 Ge are now 3.69 to 4.24 Å away), and lies 1.2 Å off the site, and one Ge atom has moved 2.5 Å off its site.", "In HSE06 some of the charge is in a band at a charge of 0, so that state is left out.", "These further numbers aren't settled. A state at a charge of 0 isn't counted, since some of the charge is in a band. If it is counted, then by HSE06's own states, at 0 and −1, (0/−1) lies 0.26 eV inside the valence band. The energy of so spread a hole depends on the cell. At its one k-point, the perfect crystal's highest filled level lies 0.42 eV below the valence-band top, and the hole gains up to 0.10 eV by exchange with itself.", "The remaining notes are on the crystal's structure and ground state.", "Another structure of this formula, one from the Materials Project in space group R-3m, whose strongest bonds, judged by their lengths, form a three-dimensional network, lies 11 meV per atom below the crystal.", "In r²SCAN+rVV10, a gap as narrow as this crystal's is often half the real one, or less."]}, "run_times": {"this_property": ["Our DFT code, r²SCAN single point, 2 runs (4 atoms): 5 s (100 k-points) and 7 s (432 k-points) on 4 vCPUs (AMD EPYC).", "Our DFT code, r²SCAN single point with band energies, 6 runs (4 atoms, 256 k-points): from 6 s (bands at 23 k-points) to 10 s (bands at 152 k-points) on 4 vCPUs (AMD EPYC), summing to 45 s.", "Our DFT code, HSE06 single point with band energies (4 atoms, 196 k-points, bands at 6 k-points): 80 s on 16 vCPUs (AMD EPYC).", "Our DFT code, r²SCAN DFPT Γ-point phonons, permittivity and Born charges with their ground state (4 atoms, 256 k-points, 864-point k-mesh for the density and further k-points of its own for the field's response): 37 s on 16 vCPUs (AMD EPYC).", "pydefect, finite-size charge corrections, 12 runs: 2 to 3 s each on 4 vCPUs (AMD EPYC), summing to 28 s.", "Its runs, timed or not, include those on the perfect crystal, and the semilocal search for the defect's structures."]}}